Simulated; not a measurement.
{"formula": "CuBS2", "space_group": "I-42d", "property": "surface energy and band edges", "of": {"face": "(1 1 0)", "termination": "S, with CuB at 0.19 Å beneath it as cut"}, "method": {"name": "r²SCAN on a slab, with HSE06 for the band edges that are marked so", "program": "dft", "known_error": "In our tests on ten faces, ionisation energies were on average 0.4 eV off in HSE06 and 0.8 in r²SCAN, and up to 1.1 and 1.7 too low (MgO), and seven faces' affinities 0.3 and 0.4 eV off on average, and up to 0.9 and 1.2; the surface energy is untested."}, "notes": ["The band edges are the crystal's own, and leave out the face's states in the gap.", "The cut breaks 6.3 B–S (1.95 Å) and 6.3 Cu–S (2.26 Å) bonds per nm², for the two new faces together.", "The slab is bare and stoichiometric. A learned potential (PET-OMat) chose its cut and starting positions, from which r²SCAN relaxed it, with its middle held. A reconstruction may have been missed.", "The remaining notes are on the crystal's structure and ground state.", "r²SCAN puts Cu's and Ag's filled d levels too high, so such a compound's gap is typically 0.6 to 1.1 eV too narrow, and can close."], "structure": {"cell": {"a": 4.988, "c": 9.041}, "sites": [["Cu", "4a", 0, 0, 0], ["B", "4b", 0, 0, 0.5], ["S", "8d", 0.303, 0.25, 0.125]], "relaxed_in": "r²SCAN", "starting_structure": "a calculated one from the Materials Project", "slab": {"atoms": 40, "thickness_A": 17.6, "surface_cell": {"a": 5.73, "b": 5.73, "gamma": 104.1}}}, "values": {"surface_energy_J_per_m2": 0.36, "ionisation_energy_eV": 5.31, "electron_affinity_eV": 3.36, "ionisation_energy_hse06_eV": 5.91, "electron_affinity_hse06_eV": 3.15, "gap_at_face_eV": 1.52, "empty_surface_states_below_conduction_bottom_eV": 0.43, "tensile_surface_stress_averaged_over_directions_N_per_m": 1.5, "outer_atoms_move_out_from_slab_middle_A": {"S": 0.31}}, "ground_state": {"method": "r²SCAN", "program": "dft", "energy_above_hull_meV_per_atom": 0, "magnetic_order": "none"}, "run_times": {"this_property": ["The learned potential PET-OMat, first guess at the structure, which DFT may not use (8 atoms): 11 s on 4 vCPUs (Intel Xeon).", "The learned potential PET-OMat, screening and relaxations of candidate slabs, 3 runs (at most 128 atoms): from 81 s (1 face) to 3.9 min (13 faces) on 16 vCPUs, summing to 6.8 min.", "r²SCAN relaxation in a fixed cell, 8 runs (cell with vacuum): from 53 s (32 atoms, 8 k-points, 5 steps) to 18 min (96 atoms, 4 k-points, 11 steps) on 16 vCPUs (AMD EPYC), summing to 48 min.", "r²SCAN single point, 7 runs: from 4 s (8 atoms, 112 k-points) to 23 s (32 atoms, 6 k-points, cell with vacuum) on 4 vCPUs (AMD EPYC), summing to 98 s.", "r²SCAN single point, 13 runs: from 25 s (40 atoms, 16 k-points, cell with vacuum) to 31 min (96 atoms, 36 k-points, cell with vacuum) on 16 vCPUs, summing to 54 min.", "r²SCAN single point with band energies, 4 runs (cell with vacuum): from 2.8 min (40 atoms, 16 k-points, bands at 38 k-points) to 18 min (96 atoms, 9 k-points, bands at 14 k-points) on 16 vCPUs (AMD EPYC), summing to 31 min.", "r²SCAN single point with band energies (8 atoms, 75 k-points, bands at 1 k-point): 2 s on 4 vCPUs (AMD EPYC).", "HSE06 single point with band energies (8 atoms, 75 k-points, bands at 2 k-points): 13 s on 16 vCPUs (AMD EPYC).", "HSE06 single point, 4 runs (cell with vacuum): from 2.6 min (24 atoms, 9 k-points) to 3.4 h (56 atoms, 8 k-points) on 16 vCPUs, summing to 4.3 h.", "Together these used 106 vCPU-hours.", "These runs were for 4 cuts of its faces together."]}}